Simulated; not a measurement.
{"subject": "2H-MoS₂ with Se on 6.25% of the S sites (2.3×10²¹ cm⁻³)", "series": ["Dopants on 6.25% of the S sites of 2H-MoS₂ (2.3×10²¹ cm⁻³)", "Se on S in 2H-MoS₂"], "host": {"name": "2H-MoS₂", "space_group": "P6_3/mmc", "conventional_vectors_ang": {"a": [3.173, 0.0, 0.0], "b": [-1.587, 2.748, 0.0], "c": [0.0, 0.0, 12.436]}, "about": "Its lattice was relaxed beforehand in our DFT code, with r²SCAN+rVV10. It's the bulk layered crystal, and not a monolayer. Where the cell has several layers, only one holds a dopant.", "conduction_edge_at": "0.53 of the way from Γ to K", "valence_edge_at": "Γ"}, "cell": {"about": "One neutral dopant in a periodic cell with the undoped lattice, so the dopants form an ordered array, all of them substitutional, with no pairs, clusters or compensating defects. It doesn't show whether so much can be dissolved, or how much of it would be active in a real sample. In particular, one neutral dopant can't form a negative DX centre by taking another's electron.", "formula": "Mo8S15Se", "nearest_dopants_apart_ang": 6.3, "vectors_ang": [[3.173, -5.496, 0.0], [-3.173, -5.496, 0.0], [0.0, 0.0, -12.436]]}, "structure": {"method": "r²SCAN+rVV10 in VASP 6.6.1 (our patched build), on a k-mesh of 4×4×4, shifted off Γ, with our own optimiser. PBEsol first relaxed 6 starts with no symmetry in a cell of 72 atoms: the dopant on its site, with its neighbours moved out or in, with a bond broken in either of two ways, and shaken. r²SCAN+rVV10 then relaxed the lowest few there, each with the symmetry that it nearly had, and the best once more with no symmetry and a bond stretched. The lowest, and up to three others that might be lower at this concentration, were then relaxed in this cell. A form with less symmetry is taken only if it's lower by about 0.03 eV. In r²SCAN+rVV10, a dopant whose valence differs from the replaced atom's began with a moment, and unless one is given lost it, or was lower without it. A hybrid's own relaxation, which wasn't run, might trap a carrier that this leaves free.", "site": "S site, beside 3 Mo", "point_group": "3m", "keeps_the_site's_symmetry": true, "dopant's_move_ang": 0.14, "bonds_ang": ["Mo 2.520", "Mo 2.520", "Mo 2.520"], "the_replaced_atom's_bonds_ang": ["Mo 2.405", "Mo 2.405", "Mo 2.405"], "atoms_near_the_dopant_ang": ["Se 0.000 0.000 0.000", "Mo 0.000 1.845 1.716", "Mo -1.598 -0.923 1.716", "Mo 1.598 -0.923 1.716"]}, "lattice_strain": {"method": "r²SCAN+rVV10 in VASP 6.6.1 (our patched build): the doped cell's stress, less the undoped cell's and corrected for the plane waves' cutoff and the forces left on its atoms, over the host's stiffness. This is the strain that would free the cell, to first order, averaged over the dopant's orientations. It includes the free carriers' own effect. The bands below are at the undoped lattice, and the gap's further change is the undoped host's under this strain, in r²SCAN+rVV10.", "known_error": "Against measured lattices, for 17 dopants in Si, Ge, diamond, GaAs, GaSb and two oxides, the median error in the strain over the dopants' density was 0.25 Å³, or 9%, with every sign right, which passed our check. In those oxides, Nb's in SrTiO₃ was 1% too large, and Sn's in In₂O₃ 37% too small. It has no layered host.", "mean_linear_strain_percent": 0.332, "by_axis_percent": {"across c": 0.236, "along c": 0.522}, "linear_strain_over_the_dopants'_density_ang3": 1.44, "gap's_further_change_eV": 0.024}, "bands": {"method": "Each method is a self-consistent run in VASP 6.6.1 (our patched build) on the structure above, with a Gaussian smearing of 0.08 eV and no spin–orbit coupling. Our own script unfolds its orbitals by projecting them on the host's Bloch states. A doped cell's band edge is where most of the weight of the host's edge state has gone, so the dopant's own states may lie in the gap beyond it. Where the dopant splits degenerate states, an edge or valley is the mean of those that fold onto one k-point of the cell. Changes are from the same cell with no dopant, and an edge's own shift is against the mean potential at the cores of the host's atoms beyond the dopant's neighbours. A share on an atom is that of the weight within all the atoms' spheres. Carriers count as free where over half of their orbital (or 35%, if that gives a whole number of them) lies on the host's few states nearest the edge, or nearly all on its nearest dozen, and the edge itself holds some. Two filled orbitals that share one such state evenly count as one. The plane waves reach 330 eV, with the PAW files Mo_sv, S_GW and Se_GW. The array folds host states near the conduction edge onto each other, and the dopant's self-consistent potential mixes them. The scattering potential is the root-mean-square matrix element between those that first become nearly level, about 0.02 eV from the edge and 1.14 Å⁻¹ apart, times the cell's volume. Where a second band is nearly level at the same wavevector, the mean includes the element with it too, which may be zero by symmetry. In the Born approximation the rate of scattering between them goes as its square. It isn't a mobility, and says nothing of scattering between other states. It's left out where the dopant mixes them strongly with further levels.", "known_error": "It missed our check on the differences between one host's dopants. In our tests on F in ZnO and Al in Si, a cutoff of 620 eV with finer grids moved the meta-GGAs' change of gap, Fermi level and mass by at most 1%. For Al in 54 atoms of Si, a finer k-mesh moved HSE06's by 3%, 1% and under 1%. The array's shape matters. For 147 dopants in two shapes of cell, scaled to one concentration, r²SCAN's change of gap differed by a median of 0.012 eV (28% of it), and for one in ten by over 0.04 eV, or more than its own size.", "HSE06, a screened hybrid": {"k_mesh": "3×3×3, through Γ", "spin": "It was run without spin.", "outcome": "It gives no free carriers.", "undoped_gap_eV": 1.489, "gap_change_eV": -0.033, "conduction_edge": {"shift_eV": -0.026, "weight_kept_percent": 99, "on_the_dopant_percent": 3.5}, "valence_edge": {"shift_eV": 0.007, "weight_kept_percent": 100, "on_the_dopant_percent": 1.5}, "gap_between_the_cell's_filled_and_empty_bands_at_the_k_points_run_eV": 1.446, "next_valleys": [{"band": "conduction", "at": "K", "from_the_edge_when_undoped_eV": 0.002, "change_eV": 0.068}], "conduction_band_at_the_level_that_one_electron_for_each_dopant_would_reach": {"slope_over_the_undoped_band's": 1.05, "at_each_pair_of_k_points": [1.04, 1.05], "with_only_the_seven_nearest_put_down_to_the_array": 1.04, "with_the_array's_own_slowing": 1.02, "weight_kept_percent": 98, "on_the_dopant_percent": 2.4, "mostly_in_its_shell": "p", "on_the_replaced_atom_when_undoped_percent": 1.8}, "scattering_potential_for_electrons_eV_ang3": 6.0}, "r²SCAN, a meta-GGA": {"k_mesh": "6×6×6, shifted off Γ", "spin": "It was run without spin.", "outcome": "It gives no free carriers.", "undoped_gap_eV": 1.03, "gap_change_eV": -0.025, "conduction_edge": {"shift_eV": -0.022, "weight_kept_percent": 99, "on_the_dopant_percent": 3.4}, "valence_edge": {"shift_eV": 0.003, "weight_kept_percent": 100, "on_the_dopant_percent": 1.4}, "gap_between_the_cell's_filled_and_empty_bands_at_the_k_points_run_eV": 0.996, "next_valleys": [{"band": "conduction", "at": "K", "from_the_edge_when_undoped_eV": 0.064, "change_eV": 0.059}], "conduction_band_at_the_level_that_one_electron_for_each_dopant_would_reach": {"slope_over_the_undoped_band's": 1.04, "at_each_pair_of_k_points": [1.03, 1.04], "with_only_the_seven_nearest_put_down_to_the_array": 1.04, "with_the_array's_own_slowing": 1.02, "weight_kept_percent": 98, "on_the_dopant_percent": 2.3, "mostly_in_its_shell": "p", "on_the_replaced_atom_when_undoped_percent": 1.8}, "scattering_potential_for_electrons_eV_ang3": 6.0}, "TASK, a meta-GGA made for band gaps": {"k_mesh": "6×6×6, shifted off Γ", "spin": "It was run without spin.", "outcome": "It gives no free carriers.", "undoped_gap_eV": 1.225, "gap_change_eV": -0.027, "conduction_edge": {"shift_eV": -0.021, "weight_kept_percent": 99, "on_the_dopant_percent": 3.5}, "valence_edge": {"shift_eV": 0.006, "weight_kept_percent": 100, "on_the_dopant_percent": 1.4}, "gap_between_the_cell's_filled_and_empty_bands_at_the_k_points_run_eV": 1.108, "next_valleys": [{"band": "conduction", "at": "K", "from_the_edge_when_undoped_eV": -0.072, "change_eV": 0.062}], "conduction_band_at_the_level_that_one_electron_for_each_dopant_would_reach": {"slope_over_the_undoped_band's": 1.06, "at_each_pair_of_k_points": [1.09, 1.04], "with_only_the_seven_nearest_put_down_to_the_array": 1.06, "with_the_array's_own_slowing": 1.03, "weight_kept_percent": 91, "on_the_dopant_percent": 1.8, "mostly_in_its_shell": "p", "on_the_replaced_atom_when_undoped_percent": 1.8}, "scattering_potential_for_electrons_eV_ang3": 6.0, "notes": ["The cell's own gap is narrower than that between these edges, since other states lie between them.", "In this method the undoped conduction band has another state 0.07 eV further into the gap than the edge that is followed, and so a narrower gap than is given."]}, "LAK, a meta-GGA made for gaps and bonding": {"k_mesh": "6×6×6, shifted off Γ", "spin": "It was run without spin.", "outcome": "It gives no free carriers.", "undoped_gap_eV": 1.08, "gap_change_eV": -0.022, "conduction_edge": {"shift_eV": -0.017, "weight_kept_percent": 99, "on_the_dopant_percent": 3.1}, "valence_edge": {"shift_eV": 0.005, "weight_kept_percent": 100, "on_the_dopant_percent": 1.4}, "gap_between_the_cell's_filled_and_empty_bands_at_the_k_points_run_eV": 1.052, "next_valleys": [{"band": "conduction", "at": "K", "from_the_edge_when_undoped_eV": 0.039, "change_eV": 0.059}], "conduction_band_at_the_level_that_one_electron_for_each_dopant_would_reach": {"slope_over_the_undoped_band's": 1.04, "at_each_pair_of_k_points": [1.04, 1.05], "with_only_the_seven_nearest_put_down_to_the_array": 1.04, "with_the_array's_own_slowing": 1.03, "weight_kept_percent": 98, "on_the_dopant_percent": 2.2, "mostly_in_its_shell": "p", "on_the_replaced_atom_when_undoped_percent": 1.8}, "scattering_potential_for_electrons_eV_ang3": 5.0}, "agreement": "The methods agree on the number of free carriers. At the undoped lattice the gap narrows in HSE06, r²SCAN, TASK and LAK."}, "run_times": ["PBEsol relaxation of a doped cell in VASP, 6 runs (72 atoms): 595 to 1,209 s each on 8 vCPUs (AMD EPYC, Intel Xeon).", "r²SCAN+rVV10 relaxation of a doped cell in VASP, 2 runs (72 atoms): 975 to 2,268 s each on 32 vCPUs (AMD EPYC).", "r²SCAN+rVV10 relaxation of a doped cell in VASP (24 atoms): 318 s on 8 vCPUs (AMD EPYC).", "r²SCAN+rVV10 stress of the doped cell in VASP (24 atoms): 822 s on 8 vCPUs (AMD EPYC).", "r²SCAN+rVV10 stress of the undoped cell in VASP (24 atoms): 735 s on 8 vCPUs (AMD EPYC).", "r²SCAN bands of the doped cell in VASP (24 atoms): 237 s on 16 vCPUs (AMD EPYC).", "r²SCAN bands of the undoped cell in VASP (24 atoms): 287 s on 16 vCPUs (AMD EPYC).", "TASK bands of the doped cell in VASP (24 atoms): 280 s on 16 vCPUs (Intel Xeon).", "TASK bands of the undoped cell in VASP (24 atoms): 285 s on 16 vCPUs (AMD EPYC).", "LAK bands of the doped cell in VASP (24 atoms): 339 s on 16 vCPUs (Intel Xeon).", "LAK bands of the undoped cell in VASP (24 atoms): 234 s on 16 vCPUs (AMD EPYC).", "HSE06 bands of the doped cell in VASP (24 atoms): 927 s on 32 vCPUs (Intel Xeon).", "HSE06 bands of the undoped cell in VASP (24 atoms): 1,545 s on 32 vCPUs (AMD EPYC)."]}